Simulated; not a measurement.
{"formula": "Nb2CAs", "space_group": "P6_3/mmc", "property": "sound speeds, the Debye temperature, and rough estimates of the thermal conductivity", "method": {"name": "Christoffel's equation for sound, starting from the crystal as relaxed in MS2", "program": "VASP 6.6.1", "run_in": "MS2", "by_quantity": ["Debye temperature, longitudinal speed of sound, transverse speed of sound: MS2, from the elastic constants"], "in_general": "The elastic constants, from strained cells in the ground state's own method, give the speeds and the Debye temperature. Cahill's model gives the conductivity of a glass, and Slack's formula a rough one for the crystal, with no scattering calculated and the anharmonicity guessed from Poisson's ratio. In our test on 51 measured crystals, with r²SCAN's elastic constants, Slack's was typically off by a factor of 2.6, either way. The ground state's own program gives the stresses. Our own scripts fit the elastic constants to them, and apply the published formulas."}, "values": {"longitudinal_sound_speed_of_a_polycrystal_in_km/s": 7.01, "shear_sound_speed_of_a_polycrystal_in_km/s": 4.03, "Debye_mean_of_the_sound_speeds_in_km/s": 4.45, "highest_sound_speed_in_any_direction_in_km/s": 7.44, "lowest_sound_speed_in_any_direction_in_km/s": 3.43, "acoustic_impedance_of_a_polycrystal_in_MRayl": 56.0, "Debye_temperature_from_the_elastic_constants_in_K": 548, "least_lattice_thermal_conductivity_at_300_K_by_Cahill's_model_in_W/(m_K)": 1.17, "lattice_thermal_conductivity_at_300_K_by_Slack's_formula_in_W/(m_K)": null}, "structure": {"cell": {"a": 3.314, "c": 11.908}, "sites": [["Nb", "4f", "1/3", "2/3", 0.5944], ["C", "2a", 0, 0, 0], ["As", "2c", "1/3", "2/3", 0.25]], "relaxed_in": "MS2", "starting_structure": "a calculated one from the Materials Project"}, "notes_on_the_results": {"notes": ["Sound, from the elastic constants by VASP's MS2: in a polycrystal 7.01 km/s lengthwise and 4.03 in shear, from a bulk modulus of 219 GPa, a shear modulus of 130 GPa and a density of 8.00 g/cm³. Its acoustic impedance is 56.0 MRayl.", "The three waves' speeds in km/s are 6.62, 4.72 and 3.83 along a; 6.77, 4.72 and 4.72 along c. Over all directions they range from 3.43 to 7.44.", "Debye temperature: 548 K, from a mean speed of 4.45 km/s, which is over the single crystal's directions and weights the slowest waves most.", "Cahill's model gives 1.17 W/(m K) at 300 K for the conductivity that its lattice would have as a glass, which is roughly the least that it could have.", "In MS2 it is a metal, whose electrons carry and scatter heat, so Slack's estimate is left out."]}, "run_times": {"this_calculation": ["The learned potential PET-OMat, finite-difference Hessian to precondition DFT's relaxation, 4 runs (8 atoms): 10 to 11 s each on 4 vCPUs (AMD EPYC), summing to 41 s.", "VASP, MS2 relaxation in a fixed cell for the elastic constants, 2 runs (8 atoms, 2,400 k-points, 3 steps): 9.1 to 11 min each on 16 vCPUs (AMD EPYC).", "VASP, MS2 relaxation in a fixed cell for the elastic constants, 2 runs (8 atoms, 2,400 k-points): 24 min (3 steps) and 31 min (4 steps) on 32 vCPUs (AMD EPYC).", "Together these used 34 vCPU-hours."]}}